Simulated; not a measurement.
{"formula": "Li7Fe5O12", "space_group": "C2", "property": "refractive index and optical absorption", "method": {"name": "r²SCAN+U by independent particles, moved to HSE06's gap, without excitons, local fields, phonons or spin–orbit coupling", "program": "dft", "known_error": "We have no test on magnets, and in our tests on 54 other crystals with direct gaps over 1.2 eV, it missed the refractive index measured below the gap by 3% on average."}, "notes": ["In a magnet one shift for all transitions is crude, and those within an ion's own shell, which colour many such crystals, are missing.", "The onsets share the error of HSE06's gap. In our tests on 44 magnetic insulators of 3d metals, HSE06 missed the measured gap, mostly an edge of absorption, by 0.7 eV on average, and was usually too wide.", "The remaining notes are on the crystal's structure and ground state.", "In our tests on oxides, the gap in r²SCAN with a U missed measured ones by 0.5 eV on average, and was about as often too wide as too narrow.", "r²SCAN+U can choose the wrong magnetic order, or give one to a crystal that really has none."], "caution": "The crystal's structure or ground state is in some doubt; see the notes after the results.", "structure": {"cell": {"a": 5.165, "b": 8.584, "c": 9.481, "beta": 98.09}, "sites": [["Li", "2a", 0, 0, 0], ["Li", "2a", 0, 0.3263, 0], ["Li", "2b", 0, 0.4939, 0.5], ["Li", "4c", 0.2405, 0.6594, 0.7512], ["Li", "4c", 0.2408, 0.8339, 0.2411], ["Fe", "2a", 0, 0.6708, 0], ["Fe", "2b", 0, 0.1661, 0.5], ["Fe", "2b", 0, 0.822, 0.5], ["Fe", "4c", 0.2449, 0.4923, 0.2441], ["O", "4c", 0.0961, 0.9946, 0.3685], ["O", "4c", 0.098, 0.5113, 0.8764], ["O", "4c", 0.121, 0.8262, 0.8806], ["O", "4c", 0.1414, 0.3273, 0.3776], ["O", "4c", 0.1443, 0.6601, 0.3817], ["O", "4c", 0.1716, 0.1619, 0.8881]], "relaxed_in": "r²SCAN+U (U = 2.5 eV on Fe)", "starting_structure": "a calculated one from the Materials Project"}, "values": {"refractive_index_at_long_wavelengths": 2.54, "electronic_permittivity": 6.43, "refractive_index_at_589_nm": 2.91, "refractive_index_at_589_nm_by_polarisation": {"at 11° from a": 2.69, "at 19° from c": 2.81, "along b": 3.22}, "birefringence_at_long_wavelengths": 0.308, "birefringence_at_589_nm": 0.533, "abbe_number": null, "onset_of_direct_absorption_at_1_per_μm_eV": 1.69, "onset_above_band_gap_eV": 0.01, "onset_of_direct_absorption_at_10_per_μm_eV": 1.79, "direct_absorption_at_589_nm_per_μm": 16, "efficiency_of_an_ideal_solar_cell_0.5_μm_thick_by_direct_absorption_percent": 28.8}, "ground_state": {"method": "r²SCAN+U", "program": "dft", "energy_above_hull_meV_per_atom": 16, "magnetic_order": "antiferromagnetic", "kind_of_order_is_decided_in_this_method": false}, "notes_on_the_results": {"notes": ["Every transition is moved up by 0.84 eV, which makes the least direct gap 1.69 eV, as in HSE06. That is also its band gap.", "The transition across r²SCAN+U's least direct gap is weak: its Kane energy 2|p|²/m is 0.10 eV, as a mean over polarisations. No transition at that point up to 3.0 eV higher has a mean Kane energy of 1 eV.", "Some polarisation reaches 1 per μm at 1.69 eV, and at 1.80 eV all of them do, a spread of 0.11 eV. The first polarisation lies at 12° from c and the last at 29° from a, 80° apart.", "Up to 9 eV, the mean ε₂, smoothed by 0.1 eV, has peaks of 5.8 at 2.5 eV, 4.8 at 3.9 eV and 6.0 at 5.2 eV.", "Light of 589 nm lies above the direct gap, so the index there is the real part of a complex one, which we haven't tested and which can change fast with the wavelength. The mean index doesn't rise from 656 nm to 486, where it is 2.71 and 2.58, so it has no Abbe number.", "Sunlight (AM1.5G) offers 22.9 mA/cm² above the band gap of 1.69 eV, of which a film 500 nm thick on a mirror, with no reflection at its front, absorbs 22.6. With only the radiative loss of a perfect absorber with that gap, a film's efficiency would be 28.8%.", "The remaining notes are on the crystal's structure and ground state.", "The magnetic order is undecided, since the lowest states are too close to rank with confidence."]}, "run_times": {"this_property": ["HSE06 single point with band energies (48 atoms, 16 k-points, bands at 9 k-points, spin-polarised): 4.5 min on 16 vCPUs (Intel Xeon).", "r²SCAN+U single point with independent-particle optics (48 atoms, 96 k-points, 331 bands, k·p interpolation between the k-points, spin-polarised): 7.5 min on 16 vCPUs (Intel Xeon).", "r²SCAN+U single point with independent-particle optics (48 atoms, 96 k-points, 1 k-point for the optics, 107 empty bands, spin-polarised): 2.3 min on 16 vCPUs (Intel Xeon).", "Together these used 3.8 vCPU-hours."]}}